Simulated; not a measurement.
{"material": "amorphous Mg₂Y₂O₅ on 4H-SiC", "family": "amorphous insulators on GaN and silicon carbide", "design": {"channel": "4H-SiC", "host": "Y", "guest": "Mg", "share": 0.5, "nitrogen": 0}, "what": "one cell of amorphous Mg₂Y₂O₅", "formula": "Mg24Y24O60", "method": "Quenched from the melt with the learned potential PET-MAD, which also gave the vibrations, and relaxed with its cell in r²SCAN (our DFT code). The gap with vibrations is from one snapshot, so its difference from the gap at rest is noisy. A gap is at Γ. It passes over one filled level for every 20 anions, and up to as many empty ones that are spread over fewer than ten atoms. The optical permittivity is from r²SCAN in VASP.", "check_against_measurements": {"summary": "Barriers for holes were compared with 18 photoemission values from three groups, mostly of simple oxides on GaN. A change of insulator within one group's values was 0.63 eV off, against 1.03 eV for predicting no change, but among the metal oxides alone it was hardly better than predicting no change. Barriers for electrons failed the same check (1.6 eV off, no better than no change), and oxynitrides, the interface's own dipole and the other properties are unchecked.", "properties": {"barrier for holes": {"bar": "missed, with an error in a change of 0.63 eV, where 0.5 was allowed and predicting no change gives 1.03", "least_change_taken_as_resolved": "0.65 eV"}}, "failed": {"barrier for electrons": "an error in a change of 1.63 eV, against a bar of 0.50 and 1.60 for predicting no change"}}, "known_limit": "Against 12 measured cases on GaN and SiC, ten of this method's conduction edges were within about 0.8 eV, as often high as low. MgO's was about 3 eV too low, and that of an oxide of Al and Ti 1.5 eV too high. So a change in the barrier for electrons between insulators was no better than predicting none.", "caveats": ["By our own rule, a cell is partly crystallised if its cations' strongest Bragg peak is over half a perfect crystal's. Glassy ones have 0.15 to 0.4 of it, and some lie between.", "The hybrid's gaps of these glasses can miss those of real films by about 2 eV either way. Silica's is 9.9 eV against a measured 8.9 (Afanas'ev and Stesmans, 2000), and MgO's barriers on GaN are 2.3 eV for holes and 0.1 for electrons, against a measured 1.2 and 2.8 (Supardan and colleagues, 2019)."], "quench_ps": 14.1, "partly_crystallised": false, "density_g_cm3": 4.124, "optical_permittivity_zz": 3.437, "gap_ev": {"r2scan": 3.739, "hse06": 4.703, "dielectric_dependent_pbe0": 5.8, "dielectric_dependent_pbe0_with_vibrations": 5.365}, "cations": {"Mg": {"anions_around": 4.417, "median_bond_angstrom": 2.007}, "Y": {"anions_around": 6.25, "median_bond_angstrom": 2.29}}, "largest_force_left_ev_angstrom": 0.025, "structure_from_learned_potential": {"lattice_angstrom": [[11.431, 0.0, 0.0], [0.0, 11.431, 0.0], [0.0, 0.0, 11.431]], "sites_fractional": [["Mg", 0.7485, 0.2418, 0.1112], ["O", 0.4964, 0.0441, 0.916], ["O", 0.9338, 0.2072, 0.8508], ["Mg", 0.8601, 0.7395, 0.6052], ["Y", 0.1216, 0.9489, 0.2522], ["O", 0.3419, 0.5497, 0.799], ["O", 0.3918, 0.3654, 0.3565], ["Y", 0.2363, 0.3605, 0.9951], ["O", 0.649, 0.1796, 0.6948], ["O", 0.5725, 0.6208, 0.5215], ["O", 0.2614, 0.8046, 0.2255], ["O", 0.0456, 0.3438, 0.3665], ["O", 0.0429, 0.9081, 0.8386], ["O", 0.3322, 0.9525, 0.6517], ["Y", 0.9902, 0.5271, 0.7051], ["Mg", 0.955, 0.4586, 0.463], ["Y", 0.2498, 0.0802, 0.5156], ["O", 0.8126, 0.7504, 0.7681], ["Mg", 0.7457, 0.2439, 0.3602], ["Mg", 0.5684, 0.0039, 0.3175], ["O", 0.0356, 0.9878, 0.0868], ["Mg", 0.9639, 0.3628, 0.9197], ["Mg", 0.991, 0.1742, 0.36], ["Y", 0.5984, 0.7471, 0.2088], ["Y", 0.716, 0.5562, 0.4051], ["Y", 0.4711, 0.0648, 0.7278], ["O", 0.1601, 0.1258, 0.3326], ["Y", 0.2083, 0.3926, 0.4359], ["O", 0.0267, 0.5489, 0.1099], ["O", 0.8497, 0.5772, 0.5536], ["O", 0.3537, 0.2631, 0.1171], ["O", 0.5385, 0.7069, 0.8036], ["Mg", 0.3552, 0.9087, 0.3211], ["Mg", 0.5183, 0.3243, 0.8846], ["O", 0.1277, 0.6674, 0.748], ["Y", 0.5018, 0.5675, 0.6865], ["O", 0.8518, 0.4605, 0.8184], ["O", 0.8116, 0.8707, 0.5099], ["O", 0.0932, 0.0261, 0.6103], ["Y", 0.7288, 0.0331, 0.5668], ["Mg", 0.1997, 0.6072, 0.8912], ["O", 0.1104, 0.5318, 0.5403], ["Mg", 0.9064, 0.6503, 0.1889], ["Mg", 0.0495, 0.8432, 0.9914], ["Y", 0.1536, 0.7184, 0.4365], ["Y", 0.7123, 0.4658, 0.9508], ["O", 0.3992, 0.199, 0.6059], ["Mg", 0.5785, 0.9296, 0.0099], ["O", 0.2184, 0.9057, 0.4268], ["O", 0.3581, 0.2533, 0.8698], ["Y", 0.992, 0.182, 0.6644], ["Mg", 0.4461, 0.8399, 0.5533], ["Mg", 0.8821, 0.9025, 0.8039], ["O", 0.5463, 0.5669, 0.2728], ["Mg", 0.3139, 0.859, 0.071], ["O", 0.9452, 0.9639, 0.3263], ["O", 0.1699, 0.2585, 0.5869], ["O", 0.8963, 0.7871, 0.0596], ["O", 0.1248, 0.4228, 0.8321], ["O", 0.6453, 0.115, 0.4167], ["O", 0.5766, 0.9254, 0.6433], ["O", 0.0734, 0.2832, 0.0469], ["O", 0.8479, 0.0362, 0.7151], ["O", 0.8683, 0.218, 0.2476], ["O", 0.9284, 0.3603, 0.6123], ["O", 0.8404, 0.3797, 0.0523], ["O", 0.3103, 0.0202, 0.1282], ["O", 0.5175, 0.4514, 0.0028], ["O", 0.8727, 0.5036, 0.3119], ["Y", 0.5074, 0.2451, 0.4536], ["Y", 0.4628, 0.6298, 0.961], ["O", 0.2878, 0.5369, 0.0396], ["Y", 0.845, 0.957, 0.1527], ["Y", 0.9679, 0.3835, 0.1922], ["Y", 0.1811, 0.6393, 0.1631], ["O", 0.8243, 0.101, 0.0394], ["O", 0.7164, 0.9113, 0.9018], ["Y", 0.2883, 0.3365, 0.7074], ["Y", 0.4177, 0.5767, 0.416], ["O", 0.3288, 0.7058, 0.5489], ["O", 0.6748, 0.3637, 0.4784], ["O", 0.7698, 0.7205, 0.2859], ["O", 0.5997, 0.431, 0.7703], ["O", 0.4093, 0.0821, 0.3617], ["O", 0.8948, 0.1323, 0.5001], ["O", 0.6465, 0.9406, 0.1734], ["Mg", 0.6494, 0.8229, 0.7597], ["Mg", 0.3047, 0.1539, 0.2403], ["O", 0.6673, 0.6448, 0.0266], ["O", 0.5022, 0.8437, 0.3689], ["Y", 0.7417, 0.3572, 0.6607], ["O", 0.2407, 0.5668, 0.3357], ["Mg", 0.9679, 0.9641, 0.5103], ["O", 0.3537, 0.4635, 0.5765], ["Mg", 0.3831, 0.1281, 0.009], ["Mg", 0.7766, 0.7463, 0.9459], ["Y", 0.1522, 0.8616, 0.6981], ["Mg", 0.9931, 0.1339, 0.0036], ["O", 0.6592, 0.2654, 0.9544], ["O", 0.031, 0.738, 0.2882], ["O", 0.472, 0.7974, 0.0591], ["O", 0.6268, 0.2824, 0.2352], ["Mg", 0.8887, 0.8043, 0.372], ["Y", 0.7485, 0.1203, 0.8652], ["O", 0.0231, 0.7963, 0.5573], ["Y", 0.4898, 0.3915, 0.1843], ["Mg", 0.2464, 0.5912, 0.6491], ["O", 0.1978, 0.7552, 0.9939]]}, "structure_after_r2scan": {"lattice_angstrom": [[11.425, -0.295, 0.379], [-0.295, 11.204, -0.261], [0.379, -0.261, 11.591]], "sites_fractional": [["Mg", 0.7345, 0.2385, 0.0961], ["O", 0.4867, 0.0337, 0.9145], ["O", 0.9382, 0.2118, 0.8468], ["Mg", 0.839, 0.7427, 0.5911], ["Y", 0.1335, 0.9545, 0.2405], ["O", 0.3468, 0.5401, 0.7832], ["O", 0.3734, 0.3164, 0.3474], ["Y", 0.2376, 0.3551, 0.0003], ["O", 0.6582, 0.1783, 0.6959], ["O", 0.5626, 0.6621, 0.5247], ["O", 0.2666, 0.8026, 0.2401], ["O", 0.0433, 0.3464, 0.3588], ["O", 0.0659, 0.9174, 0.8373], ["O", 0.3482, 0.9594, 0.6362], ["Y", 0.9715, 0.5698, 0.6993], ["Mg", 0.9392, 0.4383, 0.4708], ["Y", 0.2503, 0.0924, 0.5189], ["O", 0.8215, 0.7523, 0.7598], ["Mg", 0.746, 0.248, 0.3374], ["Mg", 0.5632, 0.9966, 0.3258], ["O", 0.0414, 0.0042, 0.0856], ["Mg", 0.9738, 0.3729, 0.9205], ["Mg", 0.9945, 0.1661, 0.353], ["Y", 0.6112, 0.7346, 0.1911], ["Y", 0.7032, 0.5527, 0.4087], ["Y", 0.4758, 0.0744, 0.7291], ["O", 0.1665, 0.1291, 0.3401], ["Y", 0.2072, 0.3917, 0.433], ["O", 0.0249, 0.5405, 0.1168], ["O", 0.8404, 0.5784, 0.5433], ["O", 0.3525, 0.2613, 0.1116], ["O", 0.5394, 0.7015, 0.7861], ["Mg", 0.3407, 0.8937, 0.3621], ["Mg", 0.5173, 0.3231, 0.8977], ["O", 0.1359, 0.6676, 0.7576], ["Y", 0.5131, 0.5493, 0.6674], ["O", 0.8696, 0.4808, 0.8364], ["O", 0.818, 0.8681, 0.4941], ["O", 0.099, 0.0296, 0.6274], ["Y", 0.7426, 0.0366, 0.5584], ["Mg", 0.2014, 0.5976, 0.8904], ["O", 0.1001, 0.5371, 0.5419], ["Mg", 0.9144, 0.6645, 0.1583], ["Mg", 0.0574, 0.8554, 0.9866], ["Y", 0.1297, 0.7088, 0.4405], ["Y", 0.7187, 0.4688, 0.9586], ["O", 0.4013, 0.2073, 0.6128], ["Mg", 0.5722, 0.9328, 0.0164], ["O", 0.1772, 0.9092, 0.4357], ["O", 0.3585, 0.2487, 0.8664], ["Y", 0.9943, 0.1933, 0.6627], ["Mg", 0.4738, 0.8306, 0.5647], ["Mg", 0.9345, 0.8955, 0.7465], ["O", 0.5461, 0.5615, 0.2808], ["Mg", 0.3239, 0.8517, 0.083], ["O", 0.9536, 0.965, 0.3172], ["O", 0.1723, 0.2698, 0.5867], ["O", 0.8999, 0.7963, 0.055], ["O", 0.1422, 0.4141, 0.846], ["O", 0.6481, 0.1226, 0.4223], ["O", 0.5903, 0.9303, 0.6502], ["O", 0.0652, 0.2841, 0.0478], ["O", 0.85, 0.0265, 0.7072], ["O", 0.8706, 0.1843, 0.2385], ["O", 0.9151, 0.3668, 0.6222], ["O", 0.8305, 0.3857, 0.0666], ["O", 0.3062, 0.0189, 0.1302], ["O", 0.5186, 0.4522, 0.0188], ["O", 0.8184, 0.4124, 0.3512], ["Y", 0.5037, 0.2515, 0.4566], ["Y", 0.473, 0.6206, 0.9451], ["O", 0.29, 0.5419, 0.0286], ["Y", 0.8527, 0.9885, 0.1584], ["Y", 0.958, 0.3725, 0.1946], ["Y", 0.1838, 0.6357, 0.1666], ["O", 0.8231, 0.104, 0.0267], ["O", 0.7038, 0.9121, 0.9059], ["Y", 0.2886, 0.346, 0.715], ["Y", 0.4133, 0.6236, 0.4119], ["O", 0.302, 0.7297, 0.5456], ["O", 0.6172, 0.404, 0.5307], ["O", 0.7746, 0.6912, 0.2735], ["O", 0.6006, 0.4432, 0.7922], ["O", 0.4056, 0.0654, 0.3707], ["O", 0.9167, 0.125, 0.5013], ["O", 0.6496, 0.9351, 0.1808], ["Mg", 0.6532, 0.8294, 0.7642], ["Mg", 0.3202, 0.1598, 0.2521], ["O", 0.6751, 0.6538, 0.018], ["O", 0.4921, 0.8271, 0.3755], ["Y", 0.7294, 0.36, 0.6706], ["O", 0.2447, 0.5651, 0.3338], ["Mg", 0.9972, 0.9597, 0.5003], ["O", 0.3526, 0.4782, 0.5567], ["Mg", 0.37, 0.1201, 0.0059], ["Mg", 0.7868, 0.7669, 0.9364], ["Y", 0.1786, 0.8632, 0.6889], ["Mg", 0.9964, 0.132, 0.9844], ["O", 0.6585, 0.2617, 0.9481], ["O", 0.0245, 0.7252, 0.2897], ["O", 0.4758, 0.7849, 0.0595], ["O", 0.6186, 0.2721, 0.234], ["Mg", 0.8805, 0.8068, 0.3486], ["Y", 0.7536, 0.1074, 0.8588], ["O", 0.0126, 0.7923, 0.5933], ["Y", 0.486, 0.3856, 0.1918], ["Mg", 0.2463, 0.5938, 0.6432], ["O", 0.192, 0.7585, 0.0116]]}, "run_times": ["r²SCAN and HSE06 on the channel's crystal in our DFT code (8 atoms): 8 s on 16 vCPUs (Intel Xeon).", "melt, quench and vibrations of the glass with PET-MAD, 6 runs (108 atoms): 1,428 to 1,977 s each on 4 vCPUs (AMD EPYC).", "r²SCAN relaxation of the glass in our DFT code, 6 runs (108 atoms): 84 to 479 s each on 16 vCPUs (AMD EPYC, Intel Xeon).", "levels of the glass in our DFT code, once with HSE06 and twice with dielectric-dependent PBE0, 6 runs (108 atoms): 195 to 563 s each on 16 vCPUs (AMD EPYC, Intel Xeon).", "melt and quench of the insulator on the channel with PET-MAD, 10 runs (279 atoms): 1,160 to 1,906 s each on 16 vCPUs (AMD EPYC).", "r²SCAN relaxation of the stack in our DFT code, 10 runs (375 atoms): 198 to 315 s each on 16 vCPUs (AMD EPYC, Intel Xeon)."]}